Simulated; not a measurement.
{"formula": "LuBr3", "space_group": "C2/m", "property": "refractive index and optical absorption", "method": {"name": "r²SCAN+rVV10 by independent particles, moved to HSE06's gap, without excitons, local fields, phonons or spin–orbit coupling", "program": "dft", "known_error": "In our tests on 54 crystals with direct gaps over 1.2 eV, it missed the refractive index measured below the gap by 3% on average, while Abbe numbers were about a quarter too high, and absorption near the edge was often only half the measured."}, "notes": ["Local fields would lower the index and the absorption most for light polarised perpendicular to its layers. In our tests on four layered semiconductors, that index less the one within the layers was 0.2 to 0.6 too high, so a large birefringence may be half the real one, and a small one many times too small or of the wrong sign.", "The onsets rest on HSE06's gap, which is too narrow in such halides, and leave out excitons, which lower a real edge and so take back part of that error. In our tests on five, that gap lay from 1.5 eV under the measured edge of absorption to 0.3 above it.", "Coordinates of k are in the reciprocal axes of the conventional cell.", "The remaining notes are on the crystal's structure and ground state.", "The gap of a halide in r²SCAN+rVV10 is typically 25 to 35% too narrow, by our tests."], "caution": "The crystal's structure or ground state is in some doubt; see the notes after the results.", "structure": {"cell": {"a": 6.902, "b": 11.933, "c": 6.749, "beta": 109.8}, "sites": [["Lu", "4g", 0, 0.1664, 0], ["Br", "4i", 0.2307, 0, 0.2501], ["Br", "8j", 0.2448, 0.174, 0.7548]], "relaxed_in": "r²SCAN+rVV10", "starting_structure": "a calculated one from the Alexandria database"}, "values": {"refractive_index_at_long_wavelengths": 1.89, "electronic_permittivity": 3.56, "refractive_index_at_589_nm": 1.93, "refractive_index_at_589_nm_by_polarisation": {"perpendicular to the ab plane": 1.91, "along a": 1.94, "along b": 1.94}, "birefringence_at_long_wavelengths": 0.028, "birefringence_at_589_nm": 0.032, "abbe_number": 30, "onset_of_direct_absorption_at_1_per_μm_eV": 5.46, "onset_above_band_gap_eV": 0.42, "onset_of_direct_absorption_at_10_per_μm_eV": 5.69, "direct_absorption_at_589_nm_per_μm": 0, "efficiency_of_an_ideal_solar_cell_0.5_μm_thick_by_direct_absorption_percent": 0.0}, "ground_state": {"method": "r²SCAN+rVV10", "program": "dft", "energy_above_hull_meV_per_atom": 0, "magnetic_order": "none"}, "notes_on_the_results": {"notes": ["Every transition is moved up by 0.77 eV, which makes the least direct gap 5.08 eV, as in HSE06. The band gap in HSE06 is 5.05 eV, and without phonons nothing is absorbed between the two.", "The transition across r²SCAN+rVV10's least direct gap, at the zone-boundary point k = (0, 1, 0), is forbidden or nearly so: its Kane energy 2|p|²/m is under 0.01 eV. The first transition at that point whose mean Kane energy is 1 eV or more lies 0.65 eV higher.", "Direct absorption that is under 1 per μm, but can still matter in a thick piece, begins at the least direct gap of 5.08 eV.", "The polarisations' onsets lie close together: their spread, from where one reaches 1 per μm to where all do, is 0.08 eV.", "Up to 12 eV, the mean ε₂, smoothed by 0.1 eV, has peaks of 6.8 at 6.1 eV, 3.8 at 7.0 eV and 5.7 at 8.9 eV.", "Spin–orbit coupling, which is left out, narrows the band gap by 0.16 eV, but hardly changes the least direct one.", "The remaining notes are on the crystal's structure and ground state.", "Learned potentials relaxed some other structures of this formula and put them higher, and DFT didn't calculate them, so one may still be lower."]}, "run_times": {"this_property": ["HSE06 single point with band energies (8 atoms, 3×3×3 k-mesh, bands at 5 k-points): 23 s on 16 vCPUs (Intel Xeon).", "r²SCAN+rVV10 single point with independent-particle optics (8 atoms, 80 k-points, 102 bands, k·p interpolation between the k-points): 88 s on 4 vCPUs (Intel Xeon).", "r²SCAN+rVV10 single point with independent-particle optics (8 atoms, 80 k-points, 1 k-point for the optics, 32 empty bands): 43 s on 4 vCPUs (Intel Xeon).", "Together these used 15 vCPU-minutes."]}}